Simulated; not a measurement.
{"formula": "Ti2NiIrCu2Ga2", "space_group": "P-4m2", "property": "relaxed structure and formation energy", "method": {"name": "r²SCAN", "program": "dft", "known_error": "On alloys and other crystals with few anions or none in our tests, it missed measured formation enthalpies by 0.05 eV per atom and volumes by 1.5% on average. Its competing phases and elements may have used any of our builds. Put on one zero, their energies agreed within 0.13 meV per atom in nine of ten, but about one magnetic run in fifty ended in another state."}, "notes": ["A learned potential took the relaxation's first steps, and DFT finished it. No distortion of lower symmetry was looked for, except any that an order of spins or orbitals brings, so the crystal may be unstable against one.", "The values with spin–orbit coupling rest on a further run, with no atom moved. All the others leave it out.", "The hull is built from a list of measured and predicted phases of these elements, in the same method. Most of those were relaxed by a learned potential and then loosely by DFT, which in a few left the potential's cell as it was.", "In our tests the cohesive energies of 22 transition metals missed by 0.4 eV per atom on average, and a compound carries its elements' errors in proportion.", "The states at the Fermi level are averaged over about 0.1 eV.", "A label such as Cu1 counts that element's sites, in the structure's order.", "Our list of phases has no other structure of this formula, so none was compared."], "values": {"formation_energy_eV_per_atom": -0.486, "energy_above_hull_meV_per_atom": 77, "cohesive_energy_eV_per_atom": 4.81, "band_gap_eV": 0.0, "states_at_fermi_level_per_eV_per_atom": 0.62, "unenhanced_sommerfeld_coefficient_mJ_per_K2_per_mol_of_atoms": 1.45, "density_g_per_cm3": 9.5, "volume_Å3_per_atom": 13.39, "magnetic_order": "none", "formation_energy_with_spin_orbit_eV_per_atom": -0.483, "band_gap_with_spin_orbit_eV": 0.0, "states_at_fermi_level_with_spin_orbit_per_eV_per_atom": 0.61, "dimensions_of_bonding": 3, "is_polar": false, "nearest_neighbours_Å": {"Cu–Ga": 2.54, "Ni–Ga": 2.54, "Ti–Cu": 2.58, "Ti–Ni": 2.58, "Ti–Ir": 2.61}, "neighbours": {"Ti": "2 Ni at 2.58 Å, 4 Cu (2 at 2.58 and 2 at 2.61 Å), 2 Ir at 2.61 Å and 5 Ga (1 at 2.93 and 4 at 2.97 Å)", "Ni": "4 Ga at 2.54 Å, 4 Ti at 2.58 Å and 6 Cu (4 at 2.97 and 2 at 3.04 Å)", "Ir": "4 Ti at 2.61 Å, 4 Ga at 2.64 Å and 6 Cu (4 at 2.97 and 2 at 3.04 Å)", "Cu1": "4 Ga at 2.54 Å, 4 Ti at 2.58 Å, 4 Ni at 2.97 Å and 2 Ir at 3.04 Å", "Cu2": "4 Ti at 2.61 Å, 4 Ga at 2.64 Å, 4 Ir at 2.97 Å and 2 Ni at 3.04 Å", "Ga": "2 Ni at 2.54 Å, 4 Cu (2 at 2.54 and 2 at 2.64 Å), 2 Ir at 2.64 Å and 5 Ti (1 at 2.93 and 4 at 2.97 Å)"}, "lowest_mixture_of_other_formulas": [{"formula": "Ti3NiIr2Ga3", "space_group": "P-62m", "share_of_atoms": 0.562, "formation_energy_eV_per_atom": -0.806, "structure_is_from": "OQMD"}, {"formula": "Cu", "share_of_atoms": 0.25}, {"formula": "TiNiGa", "space_group": "P-62m", "share_of_atoms": 0.188, "formation_energy_eV_per_atom": -0.58, "structure_is_from": "the Materials Project"}], "energy_above_that_mixture_meV_per_atom": 77}, "structure": {"cell": {"a": 4.201, "c": 6.071}, "sites": [["Ti", "2g", 0, 0.5, 0.2459], ["Ni", "1a", 0, 0, 0], ["Ir", "1c", 0.5, 0.5, 0.5], ["Cu", "1b", 0.5, 0.5, 0], ["Cu", "1d", 0, 0, 0.5], ["Ga", "2g", 0, 0.5, 0.7634]], "relaxed_in": "r²SCAN", "before_relaxation": {"source": "a calculated one from the Open Quantum Materials Database", "space_group": "P-4m2", "cell": {"a": 4.249, "c": 6.041}, "sites": [["Ti", "2g", 0, 0.5, 0.2469], ["Ni", "1a", 0, 0, 0], ["Ir", "1c", 0.5, 0.5, 0.5], ["Cu", "1b", 0.5, 0.5, 0], ["Cu", "1d", 0, 0, 0.5], ["Ga", "2g", 0, 0.5, 0.7623]]}}, "notes_on_the_results": {"notes": ["The formation energy is relative to ω-Ti (lower in r²SCAN than its usual form), ferromagnetic fcc Ni, fcc Ir, fcc Cu and α-Ga.", "No lower state came from starting with parallel or opposed spins."]}, "run_times": {"relaxation_and_ground_state": ["The learned potential PET-OMat, first guess at the structure, which DFT may not use (8 atoms): 8 s on 4 vCPUs (Intel Xeon).", "r²SCAN single point, 10 runs: from 6 s (8 atoms, 294 k-points, light settings) to 40 s (16 atoms, 144 k-points, spin-polarised, light settings) on 4 vCPUs (AMD EPYC), summing to 3.0 min.", "r²SCAN single point, 2 runs (16 atoms, spin-polarised, light settings): 17 s (144 k-points) and 27 s (147 k-points) on 16 vCPUs (AMD EPYC).", "r²SCAN relaxation (8 atoms, 384 k-points, 6 steps): 26 s on 4 vCPUs (AMD EPYC).", "r²SCAN relaxation (8 atoms, 810 k-points, 5 steps): 14 s on 16 vCPUs (AMD EPYC).", "r²SCAN single point with band energies (8 atoms, 392 k-points, bands at 207 k-points): 29 s on 4 vCPUs (AMD EPYC).", "r²SCAN single point with density of states (8 atoms, 245 k-points, 1,960-point k-mesh for the density of states): 22 s on 4 vCPUs (AMD EPYC).", "r²SCAN+SOC single point with density of states (8 atoms, 245 k-points, 1,960-point k-mesh for the density of states): 22 s on 16 vCPUs (AMD EPYC).", "Together these used 39 vCPU-minutes."]}}